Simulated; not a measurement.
{"formula": "LaScCu2", "space_group": "P4/mmm", "property": "plasma frequency and Fermi velocity", "method": {"name": "r²SCAN", "program": "The DFT code and BoltzTraP2 26.3.1", "known_error": "In our tests on 28 metals, its plasma frequencies missed the measured ones by 13% in the median and were mostly too high, most of all in the magnets Fe and FeSn, at 1.7 and 2.6 times the measured."}, "notes": ["BoltzTraP2 interpolated the bands from 243 irreducible k-points. The sums over the Fermi surface are at 300 K, without spin–orbit coupling. The plasma frequency is Drude's, unscreened. All electrons are taken to have one mean free path λ, which isn't calculated. Correlations that make electrons heavier are left out."], "structure": {"cell": {"a": 3.37, "c": 7.096}, "sites": [["La", "1a", 0, 0, 0], ["Sc", "1b", 0, 0, 0.5], ["Cu", "2h", 0.5, 0.5, 0.3044]], "relaxed_in": "r²SCAN", "starting_structure": "a calculated one from the Alexandria database"}, "values": {"plasma_frequency_eV": 4.91, "rms_fermi_velocity_1e5_m_per_s": 4.97, "resistivity_times_mean_free_path_1e-16_ohm_m2": 10.6, "lowest_plasma_frequency_eV": 4.28, "highest_plasma_frequency_eV": 5.2, "resistivity_times_mean_free_path_along_best_axis_1e-16_ohm_m2": 9.59, "resistivity_times_mean_free_path_along_worst_axis_1e-16_ohm_m2": 13.5}, "ground_state": {"method": "r²SCAN", "program": "dft", "energy_above_hull_meV_per_atom": 42, "magnetic_order": "none"}, "notes_on_the_results": {"notes": ["The plasma frequency is 5.20 eV in the ab plane and 4.28 along c, with a root mean square of 4.91. On their own k-mesh, these sums have 0.75 states per eV and atom at the Fermi level.", "The resistivity times λ is 9.59 × 10⁻¹⁶ Ω m² in the ab plane and 13.5 along c, with a harmonic mean of 10.6."]}, "run_times": {"this_property": ["r²SCAN single point with band energies, 3 runs (4 atoms, 512 k-points): from 8 s (bands at 105 k-points) to 12 s (bands at 320 k-points) on 4 vCPUs (AMD EPYC), summing to 30 s.", "BoltzTraP2, band interpolation and Boltzmann transport, 2 runs (4 atoms, 4 bands): 5 s (105 irreducible k-points) and 6 s (243 irreducible k-points) on 4 vCPUs (AMD EPYC).", "Together these used 2.7 vCPU-minutes."]}}